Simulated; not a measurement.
{"formula": "ZrPtAu", "space_group": "Cmcm", "property": "Mössbauer parameters", "of": {"nucleus": "197Au"}, "method": {"name": "r²SCAN", "program": "dft", "known_error": "Those of linear gold(I) were 11 to 38% too small, and those of square-planar gold(III) up to 1.9 mm/s off, most of all where the measured one is near zero."}, "notes": ["Spin–orbit coupling is left out, which can move the gradients at and beside Pt and Au. In our tests it moved some heavy elements' by next to nothing, and Bi's in Bi₂Se₃ by over half.", "The line was fitted to shifts from −1.47 to +2.45 mm/s, so one outside that range may be further off."], "values": {"sites": {"Au": {"isomer_shift_mm_per_s": null, "quadrupole_splitting_mm_per_s": -1.43, "Vzz_1e21_V_per_m2": -13.4, "asymmetry": 0.11, "Vzz_axis": "along b (along its bonds to Pt and Zr)"}}}, "structure": {"cell": {"a": 4.985, "b": 8.701, "c": 4.992}, "sites": [["Zr", "4c", 0, 0.2425, 0.25], ["Pt", "4c", 0, 0.9028, 0.25], ["Au", "4c", 0, 0.5762, 0.25]], "relaxed_in": "r²SCAN", "starting_structure": "a calculated one from the Alexandria database"}, "ground_state": {"method": "r²SCAN", "program": "dft", "energy_above_hull_meV_per_atom": 0, "magnetic_order": "none"}, "notes_on_the_results": {"notes": ["The parameters are for atoms at rest. Velocities are for the γ ray of 77.3 keV. The splitting has the sign of eQVzz, for the ground level's tabulated quadrupole moment Q of +547 mb (Stone, IAEA, INDC(NDS)-0833, 2021).", "At Au the isomer shift comes out as +3.78 mm/s.", "By Löwdin's projections in the DFT code, Au's d orbitals hold 9.59 electrons, and dxy + dx²−y² − (dxz + dyz)/2 − dz² is +0.04, with z along the axis of Vzz. These counts move charge from anions to cations, so they compare only between sites with like neighbours, and to about 0.03 electron. A positive imbalance makes Vzz more positive, but uneven p orbitals, which aren't counted, often outweigh it.", "The isomer shift is against a source in Pt, from the density at the nucleus by a straight line that is fitted to the measured shifts of 12 sites. It misses those by nearly a fifth of their range, so the shift isn't given as a value."]}, "run_times": {"this_property": ["r²SCAN single point with electric field gradients (6 atoms, 3,888 k-points): 76 s on 4 vCPUs (Intel Xeon).", "r²SCAN single point with electric field gradients on a coarser k-mesh as a check (6 atoms, 1,944 k-points): 29 s on 4 vCPUs (Intel Xeon).", "r²SCAN single point (6 atoms, 800 k-points): 27 s on 4 vCPUs (AMD EPYC).", "Together these used 8.8 vCPU-minutes."]}}